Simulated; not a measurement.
{"formula": "Tl2PbNpF8", "space_group": "I-4m2", "property": "orbital make-up of the electronic states", "method": {"name": "r²SCAN+U (U = 1 eV on Np), with Löwdin's projections of the states", "program": "dft", "known_error": "We haven't tested it with a U on an f shell, and without a U another choice of orbitals often changes a share by 10 to 60% of itself, and typically moves a centre by 0.1 eV, or by 0.3 for an early metal's d and 0.7 for a metal's p."}, "notes": ["The DFT code projects the states on free atoms' orbitals, made orthogonal by Löwdin's method, and our own script averages over energy, so counts and shares are approximate.", "A shell's centre is the mean energy of the middle 80% of its filled states, over all its element's atoms, and its marks are the means around their 10% and 90% points. Its count includes its share of the bonds, so a formally empty shell has one too.", "What a shell has below the lowest energy that is counted, as in the 2s bands of N, O and F, is left out, so its count can be short.", "Energies are from the valence-band top, and states are counted down to −12 eV, or −17 for Tl 6s and Pb 6s. A shell may have gaps between its marks, so its centre is a mean and needn't be a level. Weight in a distant band can pull a mark far out, and the centre too.", "The U lowers the filled states of the shell that it acts on and raises the empty ones, so these figures depend on its size.", "In reality the 5f states of Np are much changed by spin–orbit coupling and by correlation, which are left out, so their figures are only a rough guide.", "The shares of the highest filled and the lowest empty state are means over any states that are degenerate with them. Those within 0.3 eV can differ, since a flatter band nearby can outweigh that state.", "The rest of the states lies in shells that aren't named, such as most elements' outer s, or in no orbital, as between the atoms. Most metals' empty p shells aren't projected on, so their neighbours' counts and shares take in part of that weight.", "The d shell of Np is wide enough to take in part of the neighbours' states, so its weight in the filled states can be too high.", "These states are calculated without spin–orbit coupling, which would split Pb 6p and Tl 6p.", "The remaining notes are on the crystal's structure and ground state.", "The ground state's moments on neptunium are the spins alone, without the orbital moments that spin–orbit coupling brings. The real moments on neptunium, and their order, may be quite different, or they may vanish.", "With spin–orbit coupling a gap in r²SCAN+U is usually too narrow, so it needn't be nearer the real one than the gap without.", "r²SCAN+U can choose the wrong magnetic order, or give one to a crystal that really has none."], "caution": "The crystal's structure or ground state is in some doubt; see the notes after the results.", "structure": {"cell": {"a": 6.166, "c": 11.383}, "sites": [["Tl", "2a", 0, 0, 0], ["Tl", "2c", 0, 0.5, 0.25], ["Pb", "2b", 0, 0, 0.5], ["Np", "2d", 0, 0.5, 0.75], ["F", "16j", 0.2033, 0.2747, 0.6337]], "relaxed_in": "r²SCAN+U (U = 1 eV on Np)", "starting_structure": "a calculated one from the Alexandria database"}, "values": {"filled_shells": {"Tl 6s": {"electrons_per_atom": 1.9, "centre_eV": -2.23, "lower_mark_eV": -5.1, "upper_mark_eV": -0.4}, "Tl 6p": {"electrons_per_atom": 0.4, "centre_eV": -3.86, "lower_mark_eV": -5.1, "upper_mark_eV": -2.3}, "Pb 6s": {"electrons_per_atom": 1.9, "centre_eV": -5.63, "lower_mark_eV": -7.2, "upper_mark_eV": -1.7}, "Pb 6p": {"electrons_per_atom": 0.6, "centre_eV": -4.27, "lower_mark_eV": -4.9, "upper_mark_eV": -2.9}, "Np 6d": {"electrons_per_atom": 1.1, "centre_eV": -4.6, "lower_mark_eV": -5.2, "upper_mark_eV": -3.6}, "Np 5f": {"electrons_per_atom": 3.6, "centre_eV": -1.0, "lower_mark_eV": -3.9, "upper_mark_eV": -0.2}, "F 2p": {"electrons_per_atom": 5.5, "centre_eV": -3.54, "lower_mark_eV": -4.8, "upper_mark_eV": -2.3}}, "shares_within_0.3_eV_of_the_valence_band_top_percent": {"Np 5f": 46, "F 2p": 26, "Tl 6s": 24, "Pb 6s": 1, "Tl 6p": 1, "the rest": 1}, "shares_within_0.3_eV_of_the_conduction_band_bottom_percent": {"Np 5f": 93, "F 2p": 5, "the rest": 1}, "shares_of_the_highest_filled_state_percent": {"Np 5f": 44, "F 2p": 29, "Tl 6s": 21, "Pb 6s": 4, "the rest": 1}, "shares_of_the_lowest_empty_state_percent": {"Np 5f": 93, "F 2p": 5, "the rest": 1}, "other_spins_edge_below_the_valence_band_top_eV": 0.35, "other_spins_edge_above_the_conduction_band_bottom_eV": 0.98, "top_and_bottom_have_opposite_spins": false}, "ground_state": {"method": "r²SCAN+U", "program": "dft", "energy_above_hull_meV_per_atom": 20, "magnetic_order": "ferromagnetic", "kind_of_order_is_decided_in_this_method": false}, "notes_on_the_results": {"notes": ["The remaining notes are on the crystal's structure and ground state.", "The magnetic order is undecided, since the lowest states are too close to rank with confidence.", "The gap depends on the order: in r²SCAN+U and on the same k-points, another state, with opposed spins and no net moment, has a gap that is 0.17 eV wider.", "The electrons with a U may settle in several states, and this is the lowest that a search found in this cell."]}, "run_times": {"this_property": ["r²SCAN+U single point with density of states (12 atoms, 5×5×5 k-mesh, 10×10×10 k-mesh for the density of states, spin-polarised): 71 s on 16 vCPUs (Intel Xeon)."]}}